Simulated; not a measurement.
{"formula": "TlBS3", "space_group": "P2_1/c", "property": "infrared spectrum", "method": {"name": "r²SCAN, from the harmonic vibrations at Γ and the Born charges", "program": "dft", "known_error": "In our tests of r²SCAN on 200 measured infrared and Raman lines of 41 crystals, half of the frequencies were within 1.6% and nine in ten within 7%, soft ones worst, but no intensity was compared with a measurement."}, "notes": ["By symmetry, the optical modes are 15Ag + 15Bg, seen in Raman spectra alone; and 14Au + 13Bu, seen in infrared spectra alone.", "Only a few kinds of bond are examined in naming a mode's motion, so it may also stretch others.", "The lines are at their harmonic, transverse frequencies. Stability away from Γ wasn't calculated. Intensities are areas, averaged over directions and for a mole of the formula as it's written. A relative one has the largest as 100, and is null where symmetry forbids the line. Brackets give the direction of the field that is absorbed. Only the main shares of the kinetic energy are given.", "The values leave out spin–orbit coupling.", "The remaining notes are on the crystal's structure and ground state.", "The gap in r²SCAN is typically 20 to 30% too narrow, by our tests.", "With spin–orbit coupling a gap in r²SCAN is usually too narrow, so it needn't be nearer the real one than the gap without."], "structure": {"cell": {"a": 6.954, "b": 11.937, "c": 5.796, "beta": 113.43}, "sites": [["Tl", "4e", 0.2485, 0.087, 0.2737], ["B", "4e", 0.1997, 0.7298, 0.1416], ["S", "4e", 0.0347, 0.6967, 0.7973], ["S", "4e", 0.31, 0.5962, 0.3299], ["S", "4e", 0.4441, 0.6816, 0.6694]], "relaxed_in": "r²SCAN", "starting_structure": "a measured one from the Crystallography Open Database"}, "values": {"infrared_active_lines": 27, "strongest_line_cm-1": 635, "its_intensity_km_per_mol": 309, "total_intensity_km_per_mol": 1091, "highest_polar_longitudinal_frequency_cm-1": 749, "lines": [{"frequency_cm-1": 23, "symmetry": "Au (∥ b)", "relative_intensity": 2, "raman_active": false, "kinetic_energy": "Tl 92%"}, {"frequency_cm-1": 25, "symmetry": "Ag", "relative_intensity": null, "raman_active": true, "kinetic_energy": "Tl 84%"}, {"frequency_cm-1": 25, "symmetry": "Bg", "relative_intensity": null, "raman_active": true, "kinetic_energy": "Tl 96%"}, {"frequency_cm-1": 28, "symmetry": "Ag", "relative_intensity": null, "raman_active": true, "kinetic_energy": "Tl 86%"}, {"frequency_cm-1": 28, "symmetry": "Au (∥ b)", "relative_intensity": 0, "raman_active": false, "kinetic_energy": "Tl 88%"}, {"frequency_cm-1": 33, "symmetry": "Bg", "relative_intensity": null, "raman_active": true, "kinetic_energy": "Tl 99%"}, {"frequency_cm-1": 35, "symmetry": "Ag", "relative_intensity": null, "raman_active": true, "kinetic_energy": "Tl 89%"}, {"frequency_cm-1": 38, "symmetry": "Bg", "relative_intensity": null, "raman_active": true, "kinetic_energy": "Tl 96%"}, {"frequency_cm-1": 42, "symmetry": "Au (∥ b)", "relative_intensity": 13, "raman_active": false, "kinetic_energy": "S 52%, Tl 45%"}, {"frequency_cm-1": 44, "symmetry": "Bu (⊥ b)", "relative_intensity": 12, "raman_active": false, "kinetic_energy": "Tl 65%, S 32%"}, {"frequency_cm-1": 51, "symmetry": "Bu (⊥ b)", "relative_intensity": 14, "raman_active": false, "kinetic_energy": "S 55%, Tl 39%"}, {"frequency_cm-1": 53, "symmetry": "Ag", "relative_intensity": null, "raman_active": true, "kinetic_energy": "S 77%"}, {"frequency_cm-1": 57, "symmetry": "Bu (⊥ b)", "relative_intensity": 12, "raman_active": false, "kinetic_energy": "Tl 63%, S 33%"}, {"frequency_cm-1": 62, "symmetry": "Bg", "relative_intensity": null, "raman_active": true, "kinetic_energy": "S 97%"}, {"frequency_cm-1": 66, "symmetry": "Ag", "relative_intensity": null, "raman_active": true, "kinetic_energy": "S 68%, Tl 26%"}, {"frequency_cm-1": 72, "symmetry": "Au (∥ b)", "relative_intensity": 8, "raman_active": false, "kinetic_energy": "S 88%"}, {"frequency_cm-1": 100, "symmetry": "Bg", "relative_intensity": null, "raman_active": true, "kinetic_energy": "S 83%"}, {"frequency_cm-1": 132, "symmetry": "Bu (⊥ b)", "relative_intensity": 1, "raman_active": false, "kinetic_energy": "S 96%"}, {"frequency_cm-1": 134, "symmetry": "Ag", "relative_intensity": null, "raman_active": true, "kinetic_energy": "S 97%"}, {"frequency_cm-1": 141, "symmetry": "Bg", "relative_intensity": null, "raman_active": true, "kinetic_energy": "S 96%"}, {"frequency_cm-1": 142, "symmetry": "Au (∥ b)", "relative_intensity": 0, "raman_active": false, "kinetic_energy": "S 97%"}, {"frequency_cm-1": 178, "symmetry": "Ag", "relative_intensity": null, "raman_active": true, "kinetic_energy": "S 97%"}, {"frequency_cm-1": 188, "symmetry": "Bu (⊥ b)", "relative_intensity": 0, "raman_active": false, "kinetic_energy": "S 97%"}, {"frequency_cm-1": 224, "symmetry": "Au (∥ b)", "relative_intensity": 2, "raman_active": false, "kinetic_energy": "S 100%"}, {"frequency_cm-1": 226, "symmetry": "Bg", "relative_intensity": null, "raman_active": true, "kinetic_energy": "S 100%"}, {"frequency_cm-1": 233, "symmetry": "Bu (⊥ b)", "relative_intensity": 4, "raman_active": false, "kinetic_energy": "S 93%"}, {"frequency_cm-1": 237, "symmetry": "Ag", "relative_intensity": null, "raman_active": true, "kinetic_energy": "S 93%"}, {"frequency_cm-1": 246, "symmetry": "Bu (⊥ b)", "relative_intensity": 2, "raman_active": false, "kinetic_energy": "S 96%"}, {"frequency_cm-1": 247, "symmetry": "Ag", "relative_intensity": null, "raman_active": true, "kinetic_energy": "S 95%"}, {"frequency_cm-1": 253, "symmetry": "Au (∥ b)", "relative_intensity": 4, "raman_active": false, "kinetic_energy": "S 96%"}, {"frequency_cm-1": 261, "symmetry": "Bg", "relative_intensity": null, "raman_active": true, "kinetic_energy": "S 95%"}, {"frequency_cm-1": 267, "symmetry": "Au (∥ b)", "relative_intensity": 1, "raman_active": false, "kinetic_energy": "S 89%"}, {"frequency_cm-1": 268, "symmetry": "Bg", "relative_intensity": null, "raman_active": true, "kinetic_energy": "S 90%"}, {"frequency_cm-1": 329, "symmetry": "Bu (⊥ b)", "relative_intensity": 0, "raman_active": false, "kinetic_energy": "S 94%"}, {"frequency_cm-1": 329, "symmetry": "Ag", "relative_intensity": null, "raman_active": true, "kinetic_energy": "S 93%"}, {"frequency_cm-1": 342, "symmetry": "Au (∥ b)", "relative_intensity": 0, "raman_active": false, "kinetic_energy": "S 95%"}, {"frequency_cm-1": 343, "symmetry": "Bg", "relative_intensity": null, "raman_active": true, "kinetic_energy": "S 96%"}, {"frequency_cm-1": 386, "symmetry": "Bu (⊥ b)", "relative_intensity": 0, "raman_active": false, "kinetic_energy": "S 99%"}, {"frequency_cm-1": 389, "symmetry": "Ag", "relative_intensity": null, "raman_active": true, "kinetic_energy": "S 99%"}, {"frequency_cm-1": 402, "symmetry": "Bg", "relative_intensity": null, "raman_active": true, "kinetic_energy": "S 99%"}, {"frequency_cm-1": 402, "symmetry": "Au (∥ b)", "relative_intensity": 0, "raman_active": false, "kinetic_energy": "S 99%"}, {"frequency_cm-1": 487, "symmetry": "Ag", "relative_intensity": null, "raman_active": true, "kinetic_energy": "S 100%"}, {"frequency_cm-1": 487, "symmetry": "Bu (⊥ b)", "relative_intensity": 2, "raman_active": false, "kinetic_energy": "S 100%"}, {"frequency_cm-1": 500, "symmetry": "Bg", "relative_intensity": null, "raman_active": true, "kinetic_energy": "S 99%"}, {"frequency_cm-1": 501, "symmetry": "Au (∥ b)", "relative_intensity": 0, "raman_active": false, "kinetic_energy": "S 99%"}, {"frequency_cm-1": 600, "symmetry": "Au (∥ b)", "relative_intensity": 0, "raman_active": false, "kinetic_energy": "B 86%", "motion": "stretches B–S"}, {"frequency_cm-1": 601, "symmetry": "Bg", "relative_intensity": null, "raman_active": true, "kinetic_energy": "B 85%", "motion": "stretches B–S"}, {"frequency_cm-1": 621, "symmetry": "Ag", "relative_intensity": null, "raman_active": true, "kinetic_energy": "B 83%, S 17%", "motion": "stretches B–S"}, {"frequency_cm-1": 621, "symmetry": "Bu (⊥ b)", "relative_intensity": 67, "raman_active": false, "kinetic_energy": "B 83%, S 17%", "motion": "stretches B–S"}, {"frequency_cm-1": 635, "symmetry": "Bu (⊥ b)", "relative_intensity": 100, "raman_active": false, "kinetic_energy": "B 85%", "motion": "stretches B–S"}, {"frequency_cm-1": 635, "symmetry": "Ag", "relative_intensity": null, "raman_active": true, "kinetic_energy": "B 85%", "motion": "stretches B–S"}, {"frequency_cm-1": 674, "symmetry": "Au (∥ b)", "relative_intensity": 28, "raman_active": false, "kinetic_energy": "B 84%, S 16%", "motion": "stretches B–S"}, {"frequency_cm-1": 679, "symmetry": "Bg", "relative_intensity": null, "raman_active": true, "kinetic_energy": "B 84%, S 16%", "motion": "stretches B–S"}, {"frequency_cm-1": 735, "symmetry": "Ag", "relative_intensity": null, "raman_active": true, "kinetic_energy": "B 87%", "motion": "stretches B–S"}, {"frequency_cm-1": 736, "symmetry": "Bu (⊥ b)", "relative_intensity": 76, "raman_active": false, "kinetic_energy": "B 87%", "motion": "stretches B–S"}, {"frequency_cm-1": 744, "symmetry": "Au (∥ b)", "relative_intensity": 0, "raman_active": false, "kinetic_energy": "B 94%", "motion": "stretches B–S"}, {"frequency_cm-1": 746, "symmetry": "Bg", "relative_intensity": null, "raman_active": true, "kinetic_energy": "B 94%", "motion": "stretches B–S"}]}, "ground_state": {"method": "r²SCAN", "program": "dft", "energy_above_hull_meV_per_atom": 8, "magnetic_order": "none"}, "notes_on_the_results": {"notes": ["The Born charges, as means over directions and each element's atoms, are 2.09 for Tl, 1.34 for B and −1.15 for S. A line's dipole needn't follow from the mean Born charges, since their principal values run from 1.58 to 2.48 for Tl, from 0.69 to 2.12 for B and from −2.26 to −0.43 for S."]}, "run_times": {"this_property": ["r²SCAN DFPT Γ-point phonons, permittivity and Born charges with their ground state (20 atoms, 40 k-points, further k-points of its own for the field's response): 78 s on 16 vCPUs (AMD EPYC).", "r²SCAN DFPT Γ-point phonons with their ground state (20 atoms, 132 k-points): 86 s on 16 vCPUs (AMD EPYC).", "Together these used 44 vCPU-minutes."]}}